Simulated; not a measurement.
{"formula": "TlBiS2", "space_group": "R-3m", "property": "an insulator's band gap by Slater's half-occupation idea, a semilocal stand-in for GW", "method": {"name": "the DFT-1/2 method, starting from the crystal as relaxed in r²SCAN+rVV10", "program": "VASP 6.6.1; Quantum ESPRESSO 7.5 for the free atoms' tabulated potentials", "run_in": "PBEsol-1/2", "in_general": "Ferreira, Marques and Teles's method (2008) adds to PBEsol the change in an atom's potential on losing half an electron, cut off to give the widest gap. It is self-consistent, without spin–orbit coupling. Against Tran and Blaha's measured gaps (2017), ours average 0.3 eV too wide for 32 semiconductors (at worst 1.0), and too narrow for five wide-gap oxides (0.5), seven wide-gap halides (1.0), and copper(I) oxide and halides (0.9). Quantum ESPRESSO's atomic code gives that change in the potential, and VASP the levels. Our own scripts trim the change, add it to the PAW data, choose the shells and radii, and find the band edges.", "caveats": ["Its base functional and its rule for d shells were kept here partly because the alternatives overshot measured gaps further, and this crystal may have been among those compared."]}, "caution": "Some of these results are doubtful; see the notes after them.", "structure": {"cell": {"a": 4.095, "c": 22.098}, "sites": [["Tl", "3a", 0, 0, 0], ["Bi", "3b", 0, 0, 0.5], ["S", "6c", 0, 0, 0.2376]], "relaxed_in": "r²SCAN+rVV10", "starting_structure": "a measured one from the Crystallography Open Database"}, "values": {"band_gap_in_PBEsol-1/2_in_eV": 1.7, "excess_of_the_least_direct_gap_over_the_band_gap_in_PBEsol-1/2_in_eV": 0.01}, "notes_on_the_results": {"notes": ["Band gap in PBEsol-1/2, by VASP, on the structure that r²SCAN+rVV10 gave: 1.70 eV, indirect, from Γ to the zone-boundary point k = (0, 0.5, 1). The least direct gap is 1.71 eV, at Γ. Here k is in the reciprocal axes of the conventional cell.", "In plain PBEsol, the valence top's projection on the atoms' orbitals is 58% S p, 23% Tl s and 16% Bi s. Tl 6s came to hold a quarter of it once another shell had been corrected. Half an electron was taken from each of S 3p and Tl 6s.", "The radii were scanned on a coarser k-mesh, where plain PBEsol gives a gap of 0.29 eV. With S 3p's potential cut off at 1.56, 1.83 and 2.14 Å, the gap is 1.53, 1.70 and 1.57 eV, against 0.54 without it, so 1.85 Å was taken, at the peak of a curve through those. With Tl 6s's potential cut off at 1.53, 1.79 and 2.09 Å, the gap is 1.67, 1.70 and 1.67 eV, against 1.33 without it, so 1.79 Å was taken.", "With the correction, Bi 6s holds 18% of the top on that mesh, short of the quarter from which a shell is corrected. Correcting it too would give 1.83 eV there, in place of 1.70. That threshold is only a convention, and a like crystal may fall on its other side.", "With the correction, the projection is 60% S p, 21% Tl s and 18% Bi s at the valence top, and 50% Bi p, 22% S s and 22% Tl p at the conduction bottom. The tin and lead chalcogenides that we tested have such a top too, and their gaps came out too wide by about 0.6 eV or more, partly for want of spin–orbit coupling.", "Band gap in r²SCAN+rVV10 itself, by our DFT code in the ground state: 0.60 eV, direct, at Γ."], "on_the_method": {"caveats": ["With the correction, the projection is 60% S p, 21% Tl s and 18% Bi s at the valence top, and 50% Bi p, 22% S s and 22% Tl p at the conduction bottom. The tin and lead chalcogenides that we tested have such a top too, and their gaps came out too wide by about 0.6 eV or more, partly for want of spin–orbit coupling."]}}, "run_times": {"this_calculation": ["VASP, PBEsol-1/2 ground state and band-edge search, with the coarser runs that choose the correction (4 atoms, 196 k-points): 2.3 min on 16 vCPUs (AMD EPYC)."]}}